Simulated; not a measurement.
{"formula": "Ca(OH)Cl", "space_group": "P6_3mc", "property": "Bader charges", "method": {"name": "r²SCAN, with Bader's analysis of the density", "program": "our DFT code", "known_error": "In our tests on over 100 crystals, our DFT code's and VASP's mean charges of an element differed by 0.01 e in the median, and by about 0.3 e at most, in perchlorates, where our DFT code's match a calculation with all the electrons."}, "notes": ["A Bader charge is not an oxidation state: in a salt it's usually smaller, and in an alloy it also counts how the atoms share the space.", "Our own script averages the atoms' charges, and gives any maximum of the density on a bond between two like atoms of a non-metal or metalloid to those atoms.", "The remaining notes are on the crystal's structure and ground state.", "The gap in r²SCAN is typically 20 to 30% too narrow, by our tests."], "structure": {"cell": {"a": 3.866, "c": 9.81}, "sites": [["Ca", "2b", "1/3", "2/3", 0], ["O", "2a", 0, 0, 0.0667], ["H", "2a", 0, 0, 0.1652], ["Cl", "2b", "1/3", "2/3", 0.3164]], "relaxed_in": "r²SCAN", "starting_structure": "a calculated one from the Materials Project"}, "values": {"mean_charges_e": {"Ca": 1.62, "O": -1.37, "H": 0.57, "Cl": -0.82}, "mean_basin_volumes_Å3": {"Ca": 12.7, "O": 17.8, "H": 2.4, "Cl": 30.6}}, "ground_state": {"method": "r²SCAN", "program": "our DFT code", "energy_above_hull_meV_per_atom": 0, "magnetic_order": "none"}, "run_times": {"this_property": ["Our DFT code, r²SCAN single point with Bader charges (8 atoms, 400 k-points): 9 s on 4 vCPUs (AMD EPYC)."]}}